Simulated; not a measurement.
{"formula": "La2MgC", "space_group": "P6_3/mmc", "property": "relaxed structure and formation energy", "method": {"name": "r²SCAN", "program": "dft", "known_error": "On alloys and other crystals with few anions or none in our tests, it missed measured formation enthalpies by 0.05 eV per atom and volumes by 1.5% on average. Its competing phases and elements may have used any of our builds. Put on one zero, their energies agreed within 0.13 meV per atom in nine of ten, but about one magnetic run in fifty ended in another state."}, "notes": ["A learned potential took the relaxation's first steps, and DFT finished it. No distortion of lower symmetry was looked for, except any that an order of spins or orbitals brings, so the crystal may be unstable against one.", "The hull is built from a list of measured and predicted phases of these elements, in the same method. Most of those were relaxed by a learned potential and then loosely by DFT, which in a few left the potential's cell as it was.", "The states at the Fermi level are averaged over about 0.1 eV.", "The formation energy is relative to double hcp La, hcp Mg and graphite.", "Our list of phases has no other structure of this formula, so none was compared."], "values": {"formation_energy_eV_per_atom": -0.108, "energy_above_hull_meV_per_atom": 103, "cohesive_energy_eV_per_atom": 4.41, "band_gap_eV": 0.0, "states_at_fermi_level_per_eV_per_atom": 0.67, "unenhanced_sommerfeld_coefficient_mJ_per_K2_per_mol_of_atoms": 1.58, "density_g_per_cm3": 4.69, "volume_Å3_per_atom": 27.79, "magnetic_order": "none", "dimensions_of_bonding": 3, "is_polar": false, "nearest_neighbours_Å": {"La–C": 2.59, "Mg–Mg": 3.69}, "neighbours": {"La": "3 C at 2.59 Å, 9 La (3 at 3.64 and 6 at 3.69 Å) and 3 Mg at 3.87 Å", "Mg": "6 Mg at 3.69 Å and 6 La at 3.87 Å [anticuboctahedron]", "C": "6 La at 2.59 Å [CLa₆ octahedron]"}, "lowest_mixture_of_other_formulas": [{"formula": "La2C", "space_group": "R-3m", "share_of_atoms": 0.375, "formation_energy_eV_per_atom": -0.223, "structure_is_by_analogy": true}, {"formula": "LaMg2", "space_group": "Fd-3m", "share_of_atoms": 0.375, "formation_energy_eV_per_atom": -0.15, "structure_is_from": "the Materials Project"}, {"formula": "LaC", "space_group": "P-1", "share_of_atoms": 0.25, "formation_energy_eV_per_atom": -0.287, "structure_is_from": "Alexandria"}], "energy_above_that_mixture_meV_per_atom": 103}, "structure": {"cell": {"a": 3.691, "c": 18.843}, "sites": [["La", "4f", "1/3", "2/3", 0.5784], ["Mg", "2c", "1/3", "2/3", 0.25], ["C", "2a", 0, 0, 0]], "relaxed_in": "r²SCAN", "before_relaxation": {"source": "a calculated one from the Alexandria database", "space_group": "P6_3/mmc", "cell": {"a": 3.69, "c": 18.702}, "sites": [["La", "4f", "1/3", "2/3", 0.5788], ["Mg", "2c", "1/3", "2/3", 0.25], ["C", "2a", 0, 0, 0]]}}, "notes_on_the_results": {"notes": ["Through its 3 C, La shares edges with 3 La, and corners with 9 La (La–C–La 91 to 180°). That count leaves out Mg.", "No lower state came from starting with parallel or opposed spins. The first, coarse run had moments, which died in the relaxation."]}, "run_times": {"relaxation_and_ground_state": ["The learned potential PET-MAD, first guess at the structure, which DFT may not use (8 atoms): 11 s on 4 vCPUs (AMD EPYC).", "r²SCAN single point, 11 runs (8 atoms): from 10 s (200 k-points, light settings) to 48 s (200 k-points, spin-polarised, light settings) on 4 vCPUs (Intel Xeon), summing to 5.5 min.", "r²SCAN single point, 5 runs (spin-polarised, light settings): from 10 s (16 atoms, 100 k-points) to 76 s (32 atoms, 72 k-points) on 16 vCPUs, summing to 3.0 min.", "r²SCAN relaxation, 2 runs (8 atoms, 300 k-points, spin-polarised, 5 steps): 22 to 25 s each on 16 vCPUs (Intel Xeon).", "r²SCAN single point with band energies (8 atoms, 363 k-points, bands at 111 k-points): 13 s on 16 vCPUs (Intel Xeon).", "Together these used 87 vCPU-minutes."]}}